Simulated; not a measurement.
{"formula": "Sr3PtSn3", "space_group": "C2/m", "property": "plasma frequency and Fermi velocity", "method": {"name": "r²SCAN", "program": "The DFT code and BoltzTraP2 26.3.1", "known_error": "In our tests on 28 metals, its plasma frequencies missed the measured ones by 13% in the median and were mostly too high, most of all in the magnets Fe and FeSn, at 1.7 and 2.6 times the measured."}, "notes": ["BoltzTraP2 interpolated the bands from 431 irreducible k-points. The sums over the Fermi surface are at 300 K, without spin–orbit coupling. The plasma frequency is Drude's, unscreened. All electrons are taken to have one mean free path λ, which isn't calculated. Correlations that make electrons heavier are left out."], "structure": {"cell": {"a": 11.837, "b": 4.826, "c": 15.813, "beta": 109.9}, "sites": [["Sr", "4i", 0.0265, 0, 0.3858], ["Sr", "4i", 0.0994, 0, 0.9193], ["Sr", "4i", 0.2438, 0, 0.2374], ["Pt", "4i", 0.2541, 0, 0.6069], ["Sn", "4i", 0.343, 0, 0.4622], ["Sn", "4i", 0.3882, 0, 0.9218], ["Sn", "4i", 0.4592, 0, 0.7591]], "relaxed_in": "r²SCAN", "starting_structure": "a calculated one from the Alexandria database"}, "values": {"plasma_frequency_eV": 2.71, "rms_fermi_velocity_1e5_m_per_s": 5.15, "resistivity_times_mean_free_path_1e-16_ohm_m2": 36.6, "lowest_plasma_frequency_eV": 1.8, "highest_plasma_frequency_eV": 3.64, "resistivity_times_mean_free_path_along_best_axis_1e-16_ohm_m2": 21.1, "resistivity_times_mean_free_path_along_worst_axis_1e-16_ohm_m2": 71.8}, "ground_state": {"method": "r²SCAN", "program": "dft", "energy_above_hull_meV_per_atom": 14, "magnetic_order": "none"}, "notes_on_the_results": {"notes": ["The plasma frequency is 3.64 eV along b, 2.35 at 9° from the normal to the ab plane and 1.80 at 9° from a, with a root mean square of 2.71. On their own k-mesh, these sums have 0.32 states per eV and atom at the Fermi level.", "The resistivity times λ is 21.1 × 10⁻¹⁶ Ω m² along b, 48.6 at 12° from the normal to the ab plane and 71.8 at 12° from a, with a harmonic mean of 36.6."]}, "run_times": {"this_property": ["r²SCAN single point with band energies, 5 runs (14 atoms, 120 k-points): from 19 s (bands at 61 k-points) to 69 s (bands at 320 k-points) on 16 vCPUs (AMD EPYC), summing to 3.6 min.", "BoltzTraP2, band interpolation and Boltzmann transport, 3 runs (14 atoms, 6 bands): from 2 s (61 irreducible k-points) to 3 s (431 irreducible k-points) on 4 vCPUs (AMD EPYC), summing to 8 s.", "Together these used 59 vCPU-minutes."]}}